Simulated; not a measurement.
{"material": "Ba on N-terminated diamond(001)", "family": "contacts to diamond", "design": {"semiconductor": "diamond", "face": "(001)", "contact": "Ba", "termination": "N"}, "name": "Ba on N-terminated diamond(001)", "semiconductor": "diamond", "semiconductor_face": "(001)", "contact": "Ba", "contact_structure": "bcc", "contact_space_group": "Im-3m", "spin": "none, so any magnetic order is left out", "terminating_element": "N", "segregated_element": null, "method": "Periodic cells of alternating semiconductor and contact, each with two interfaces and its own orientation of the contact, which takes the strain. The learned potential PET-MAD chose each cell's endings and arrangement. Our DFT code then relaxed all but the semiconductor's middle in r²SCAN (PAW, 480 eV). A barrier joins r²SCAN's Fermi level to the bulk's HSE06 band edges through the electrostatic potential in that middle, with spin–orbit coupling in the valence edge. It and the interface energy are means of the cell's two interfaces. The interface energy is against the bulk semiconductor and the strained contact, whose strain energy is the learned potential's, at the chemical potentials given, which are in the middle of any range that is left free, and against the pure element for any added atoms. That with no reservoir has each cell at the potentials that favour it least, of those that the two crystals allow. A relaxation has settled once its forces are under 0.12 eV/Å and the next step promises under 0.03 eV, or once they are under 0.35 eV/Å and two steps have gained under 0.03 eV.", "check_against_measurements": {"summary": "This method failed its comparison with measurements on such contacts. Against published hole barriers of 38 contacts on bare or terminated diamond, it was 0.62 eV off (root mean square), and 0.31 eV too high on average. The difference between two contacts or terminations was 0.66 eV off, which ties with the 0.67 eV of predicting none. Compounds and interface energies are unchecked. That comparison came before terminated faces were made to keep their order, and a rerun of most of those cases was no better. The calculated gap is 5.30 eV, against a measured 5.47 (as quoted by Baumann and Nemanich, Journal of Applied Physics 83, 2072, 1998). So these values are this method's, and aren't known to be a real contact's.", "properties": {}}, "notes": ["every interface is clean and at 0 K; the search lets the outer 3 to 4 Å of each crystal mix, which for a reactive metal can take up most or all of the contact, as that may be only 11 Å thick", "the search is short and can miss the lowest arrangement, and the barriers have no image lowering or band bending", "the k-mesh is shifted to leave out the zone's centre, so states at a band's very edge aren't sampled; a negative barrier means that the Fermi level lies in the band, and its size is rough", "VASP supplied the band edges' small steps from the k-mesh to the true extrema, and the spin–orbit shift", "each face has one terminating atom for each of its outer atoms, and the search favoured arrangements that keep that layer on it under the contact"], "electron_barrier_eV": 2.56, "hole_barrier_eV": 2.74, "hse06_band_gap_eV": 5.3, "interface_energy_J_per_m2": 1.78, "interface_energy_with_no_reservoir_J_per_m2": 1.78, "values_are": "means over the cells", "cells_without_a_result": 0, "barrier_standard_error_eV": 0.85, "barrier_standard_error_is": "from these cells' scatter", "chemical_potentials_against_the_elements_eV": {"C": 0.0, "Ba": 0.0}, "cells": [{"contact_face": "(100)", "contact_strains_percent": [-0.6, -0.6], "area_angstrom2": 25.4, "formula": "C80Ba6N8", "electron_barrier_eV": 3.41, "hole_barrier_eV": 1.89, "interface_energy_J_per_m2": 1.59, "k_mesh": [6, 6, 1], "largest_force_eV_per_angstrom": 0.083, "relaxation_settled": true, "thickest_mixed_layer_angstrom": 0.0, "contact_atoms": 6, "contact_atoms_over_3.6_angstrom_from_the_semiconductors": 2, "structure_from_the_learned_potential": {"lattice_angstrom": [[5.035, 0.0, 0.0], [0.0, 5.035, 0.0], [0.034, -1.291, 33.398]], "species": ["Ba", "Ba", "N", "N", "N", "N", "C", "C", "C", "C", "C", "C", "C", "C", "C", "C", "C", "C", "C", "C", "C", "C", "C", "C", "C", "C", "C", "C", "C", "C", "C", "C", "C", "C", "C", "C", "C", "C", "C", "C", "C", "C", "C", "C", "C", "C", "C", "C", "C", "C", "C", "C", "C", "C", "C", "C", "C", "C", "C", "C", "C", "C", "C", "C", "C", "C", "C", "C", "C", "C", "C", "C", "C", "C", "C", "C", "C", "C", "C", "C", "C", "C", "C", "C", "C", "C", "N", "N", "N", "N", "Ba", "Ba", "Ba", "Ba"], "cartesian_positions_angstrom": [[2.518, 0.004, -10.766], [5.036, 2.521, -10.766], [3.777, 3.779, -8.85], [1.259, 3.779, -8.85], [3.778, 1.258, -8.85], [1.258, 1.259, -8.85], [3.77, 2.519, -8.025], [1.265, 2.519, -8.025], [1.253, 0.002, -8.024], [3.783, 0.001, -8.024], [5.036, 2.517, -7.115], [2.518, 2.518, -7.112], [2.519, 0.001, -7.113], [0.0, 0.002, -7.111], [2.518, 1.258, -6.229], [-0.0, 3.776, -6.231], [5.036, 1.26, -6.228], [2.518, 3.777, -6.229], [1.26, 1.258, -5.337], [3.777, 3.776, -5.338], [1.258, 3.776, -5.339], [3.776, 1.259, -5.337], [1.259, 2.518, -4.448], [1.259, -0.002, -4.449], [3.777, 2.518, -4.449], [3.777, -0.001, -4.449], [2.518, 2.518, -3.561], [2.518, 0.0, -3.561], [0.0, 2.518, -3.561], [0.0, 0.0, -3.561], [2.518, 3.777, -2.67], [2.518, 1.259, -2.67], [0.0, 3.777, -2.67], [0.0, 1.259, -2.67], [3.777, 1.259, -1.78], [3.777, 3.777, -1.78], [1.259, 1.259, -1.78], [1.259, 3.777, -1.78], [3.777, 2.518, -0.89], [3.777, 5.036, -0.89], [1.259, 2.518, -0.89], [1.259, 5.036, -0.89], [0.0, 0.0, 0.0], [0.0, 2.518, 0.0], [2.518, 0.0, 0.0], [2.518, 2.518, 0.0], [0.0, 1.259, 0.89], [0.0, 3.777, 0.89], [2.518, 1.259, 0.89], [2.518, 3.777, 0.89], [1.259, 3.777, 1.78], [1.259, 1.259, 1.78], [3.777, 3.777, 1.78], [3.777, 1.259, 1.78], [1.259, 0.0, 2.67], [1.259, 2.518, 2.67], [3.777, 0.0, 2.67], [3.777, 2.518, 2.67], [2.518, 2.518, 3.561], [2.518, 0.0, 3.561], [5.036, 2.518, 3.561], [5.036, 0.0, 3.561], [-0.001, 1.258, 4.449], [5.034, 3.777, 4.449], [2.516, 3.776, 4.449], [2.516, 1.259, 4.449], [1.257, 3.776, 5.338], [1.257, 1.26, 5.338], [3.775, 1.26, 5.338], [3.776, 3.776, 5.338], [3.776, 5.036, 6.224], [1.256, 5.036, 6.225], [3.775, 2.518, 6.226], [1.255, 2.518, 6.226], [2.516, 5.035, 7.115], [5.033, 5.037, 7.117], [2.515, 2.519, 7.116], [5.032, 2.518, 7.118], [2.515, 1.259, 7.997], [-0.004, 3.778, 8.0], [5.032, 1.26, 8.001], [2.515, 3.778, 8.001], [1.25, 3.777, 8.912], [3.78, 3.777, 8.912], [1.263, 1.26, 8.911], [3.766, 1.259, 8.912], [1.259, 2.517, 9.735], [3.776, 2.517, 9.736], [3.776, 0.0, 9.735], [1.259, 5.037, 9.735], [2.513, 3.773, 11.655], [5.032, 1.256, 11.654], [5.049, 3.745, 15.697], [2.542, 1.233, 18.614]]}, "structure_relaxed_in_r2scan": {"lattice_angstrom": [[5.035, 0.0, 0.0], [0.0, 5.035, 0.0], [0.016, -1.275, 33.46]], "species": ["Ba", "Ba", "N", "N", "N", "N", "C", "C", "C", "C", "C", "C", "C", "C", "C", "C", "C", "C", "C", "C", "C", "C", "C", "C", "C", "C", "C", "C", "C", "C", "C", "C", "C", "C", "C", "C", "C", "C", "C", "C", "C", "C", "C", "C", "C", "C", "C", "C", "C", "C", "C", "C", "C", "C", "C", "C", "C", "C", "C", "C", "C", "C", "C", "C", "C", "C", "C", "C", "C", "C", "C", "C", "C", "C", "C", "C", "C", "C", "C", "C", "C", "C", "C", "C", "C", "C", "N", "N", "N", "N", "Ba", "Ba", "Ba", "Ba"], "cartesian_positions_angstrom": [[2.518, -0.002, -10.822], [5.036, 2.516, -10.815], [3.778, 3.776, -8.853], [1.258, 3.776, -8.853], [3.778, 1.256, -8.853], [1.259, 1.257, -8.853], [3.772, 2.516, -8.039], [1.266, 2.516, -8.039], [1.251, -0.001, -8.039], [3.784, -0.002, -8.038], [5.037, 2.517, -7.118], [2.519, 2.517, -7.116], [2.517, -0.001, -7.117], [-0.0, -0.001, -7.115], [2.518, 1.258, -6.234], [0.0, 3.776, -6.234], [5.036, 1.258, -6.234], [2.518, 3.776, -6.235], [1.259, 1.257, -5.339], [3.776, 3.776, -5.339], [1.259, 3.775, -5.339], [3.777, 1.258, -5.339], [1.259, 2.516, -4.451], [1.259, -0.002, -4.451], [3.777, 2.517, -4.451], [3.776, -0.001, -4.451], [2.518, 2.518, -3.561], [2.518, 0.0, -3.561], [0.0, 2.518, -3.561], [0.0, 0.0, -3.561], [2.518, 3.777, -2.67], [2.518, 1.259, -2.67], [0.0, 3.777, -2.67], [0.0, 1.259, -2.67], [3.777, 1.259, -1.78], [3.777, 3.777, -1.78], [1.259, 1.259, -1.78], [1.259, 3.777, -1.78], [3.777, 2.518, -0.89], [3.777, 5.036, -0.89], [1.259, 2.518, -0.89], [1.259, 5.036, -0.89], [0.0, 0.0, 0.0], [0.0, 2.518, 0.0], [2.518, 0.0, 0.0], [2.518, 2.518, 0.0], [0.0, 1.259, 0.89], [0.0, 3.777, 0.89], [2.518, 1.259, 0.89], [2.518, 3.777, 0.89], [1.259, 3.777, 1.78], [1.259, 1.259, 1.78], [3.777, 3.777, 1.78], [3.777, 1.259, 1.78], [1.259, 0.0, 2.67], [1.259, 2.518, 2.67], [3.777, 0.0, 2.67], [3.777, 2.518, 2.67], [2.518, 2.518, 3.561], [2.518, 0.0, 3.561], [5.036, 2.518, 3.561], [5.036, 0.0, 3.561], [0.001, 1.259, 4.451], [5.036, 3.776, 4.45], [2.519, 3.777, 4.45], [2.518, 1.259, 4.451], [1.26, 3.777, 5.341], [1.26, 1.259, 5.342], [3.777, 1.26, 5.342], [3.777, 3.777, 5.341], [3.778, 5.036, 6.228], [1.26, 5.036, 6.228], [3.778, 2.519, 6.229], [1.26, 2.519, 6.229], [2.519, 5.037, 7.123], [5.037, 5.036, 7.124], [2.519, 2.518, 7.124], [5.037, 2.518, 7.125], [2.518, 1.259, 8.005], [0.0, 3.777, 8.007], [5.036, 1.258, 8.008], [2.518, 3.778, 8.007], [1.253, 3.776, 8.929], [3.783, 3.776, 8.928], [1.267, 1.259, 8.928], [3.769, 1.259, 8.928], [1.262, 2.516, 9.742], [3.779, 2.516, 9.742], [3.779, 0.0, 9.741], [1.263, 5.037, 9.741], [2.52, 3.777, 11.704], [5.037, 1.258, 11.711], [5.045, 3.754, 15.673], [2.526, 1.232, 18.651]]}}, {"contact_face": "(110)", "contact_strains_percent": [5.4, -0.6], "area_angstrom2": 38.0, "formula": "C132Ba10N12", "electron_barrier_eV": 1.71, "hole_barrier_eV": 3.59, "interface_energy_J_per_m2": 1.97, "k_mesh": [6, 4, 1], "largest_force_eV_per_angstrom": 0.226, "relaxation_settled": true, "thickest_mixed_layer_angstrom": 0.0, "contact_atoms": 10, "contact_atoms_over_3.6_angstrom_from_the_semiconductors": 6, "structure_from_the_learned_potential": {"lattice_angstrom": [[5.035, 0.0, 0.0], [0.0, 7.553, 0.0], [0.04, 3.779, 39.083]], "species": ["Ba", "Ba", "N", "N", "N", "N", "N", "N", "C", "C", "C", "C", "C", "C", "C", "C", "C", "C", "C", "C", "C", "C", "C", "C", "C", "C", "C", "C", "C", "C", "C", "C", "C", "C", "C", "C", "C", "C", "C", "C", "C", "C", "C", "C", "C", "C", "C", "C", "C", "C", "C", "C", "C", "C", "C", "C", "C", "C", "C", "C", "C", "C", "C", "C", "C", "C", "C", "C", "C", "C", "C", "C", "C", "C", "C", "C", "C", "C", "C", "C", "C", "C", "C", "C", "C", "C", "C", "C", "C", "C", "C", "C", "C", "C", "C", "C", "C", "C", "C", "C", "C", "C", "C", "C", "C", "C", "C", "C", "C", "C", "C", "C", "C", "C", "C", "C", "C", "C", "C", "C", "C", "C", "C", "C", "C", "C", "C", "C", "C", "C", "C", "C", "C", "C", "C", "C", "C", "C", "C", "C", "N", "N", "N", "N", "N", "N", "Ba", "Ba", "Ba", "Ba", "Ba", "Ba", "Ba", "Ba"], "cartesian_positions_angstrom": [[1.265, 5.322, -11.725], [3.779, 2.216, -11.707], [0.005, 3.778, -9.868], [2.522, 3.779, -9.867], [5.035, 6.767, -9.662], [2.525, 6.768, -9.66], [0.009, 0.788, -9.66], [2.517, 0.789, -9.659], [3.781, 3.792, -9.03], [1.262, 3.764, -9.029], [3.78, 6.431, -8.839], [1.261, 1.123, -8.839], [1.261, 6.43, -8.82], [3.78, 1.124, -8.819], [1.261, 2.493, -8.088], [3.777, 5.061, -8.087], [3.777, 2.502, -8.081], [1.26, 5.052, -8.081], [3.778, -0.002, -7.855], [1.261, 0.002, -7.854], [0.0, 5.048, -7.169], [2.518, 2.506, -7.168], [0.001, 2.506, -7.17], [2.518, 5.048, -7.168], [0.002, 0.001, -7.016], [2.519, 7.554, -7.016], [5.036, 3.776, -6.277], [2.518, 3.777, -6.275], [5.035, 6.277, -6.201], [2.519, 1.278, -6.2], [0.002, 1.279, -6.201], [2.518, 6.277, -6.2], [1.258, 3.778, -5.368], [3.777, 3.776, -5.368], [1.258, 6.275, -5.322], [3.777, 6.275, -5.322], [1.261, 1.278, -5.322], [3.779, 1.279, -5.322], [1.259, 2.526, -4.45], [3.776, 2.526, -4.45], [1.259, 5.028, -4.45], [3.776, 5.028, -4.45], [1.259, 0.0, -4.445], [3.776, 0.0, -4.445], [2.518, 0.0, -3.561], [2.518, 2.518, -3.561], [2.518, 5.036, -3.561], [0.0, 0.0, -3.561], [0.0, 2.518, -3.561], [0.0, 5.036, -3.561], [2.518, 1.259, -2.67], [2.518, 3.777, -2.67], [2.518, 6.294, -2.67], [0.0, 1.259, -2.67], [0.0, 3.777, -2.67], [5.036, 6.294, -2.67], [3.777, 6.294, -1.78], [3.777, 1.259, -1.78], [3.777, 3.777, -1.78], [1.259, 6.294, -1.78], [1.259, 1.259, -1.78], [1.259, 3.777, -1.78], [3.777, 7.553, -0.89], [3.777, 2.518, -0.89], [3.777, 5.036, -0.89], [1.259, 7.553, -0.89], [1.259, 2.518, -0.89], [1.259, 5.036, -0.89], [0.0, 5.036, 0.0], [0.0, 0.0, 0.0], [0.0, 2.518, 0.0], [2.518, 5.036, 0.0], [2.518, 0.0, 0.0], [2.518, 2.518, 0.0], [0.0, 6.294, 0.89], [0.0, 1.259, 0.89], [0.0, 3.777, 0.89], [2.518, 6.294, 0.89], [2.518, 1.259, 0.89], [2.518, 3.777, 0.89], [1.259, 3.777, 1.78], [1.259, 6.294, 1.78], [1.259, 1.259, 1.78], [3.777, 3.777, 1.78], [3.777, 6.294, 1.78], [3.777, 1.259, 1.78], [1.259, 5.036, 2.67], [1.259, 7.553, 2.67], [1.259, 2.518, 2.67], [3.777, 5.036, 2.67], [3.777, 7.553, 2.67], [3.777, 2.518, 2.67], [2.518, 2.518, 3.561], [2.518, 5.036, 3.561], [2.518, 0.0, 3.561], [5.036, 2.518, 3.561], [5.036, 5.036, 3.561], [5.036, 0.0, 3.561], [0.001, 3.777, 4.446], [2.517, 3.776, 4.448], [2.516, 6.304, 4.451], [2.518, 1.25, 4.45], [-0.0, 1.25, 4.45], [5.035, 6.303, 4.451], [1.258, 3.775, 5.334], [3.777, 3.775, 5.332], [1.259, 1.246, 5.339], [3.776, 1.245, 5.34], [3.776, 6.305, 5.338], [1.259, 6.304, 5.341], [1.258, 2.495, 6.209], [3.775, 2.495, 6.209], [1.258, 5.054, 6.21], [3.775, 5.055, 6.207], [3.775, 7.551, 6.261], [1.258, 0.0, 6.26], [2.516, 2.496, 7.088], [-0.001, 2.497, 7.088], [-0.002, 5.052, 7.088], [2.519, 5.054, 7.088], [-0.001, 7.551, 7.167], [2.516, -0.001, 7.168], [-0.001, 3.774, 7.902], [2.516, 3.775, 7.902], [-0.002, 1.27, 8.057], [2.515, 1.27, 8.059], [-0.0, 6.28, 8.06], [2.516, 6.28, 8.059], [1.258, 3.776, 8.741], [3.776, 3.773, 8.741], [1.256, 1.273, 8.97], [3.775, 6.276, 8.97], [1.258, 6.268, 8.978], [3.775, 1.283, 8.977], [1.259, 2.652, 9.706], [3.776, 4.898, 9.706], [1.259, 4.897, 9.727], [3.776, 2.654, 9.727], [1.258, 7.539, 9.92], [3.777, 0.014, 9.919], [2.52, 2.992, 10.551], [2.513, 4.562, 10.549], [0.005, 4.561, 10.55], [-0.006, 2.989, 10.552], [-0.001, 0.002, 10.757], [2.518, 0.0, 10.756], [3.778, 5.984, 12.604], [1.261, 1.559, 12.615], [3.78, 0.88, 16.526], [1.263, 4.639, 16.353], [1.273, 0.877, 19.998], [3.791, 4.65, 20.011], [3.809, 0.852, 23.461], [1.292, 4.609, 23.66]]}, "structure_relaxed_in_r2scan": {"lattice_angstrom": [[5.035, 0.0, 0.0], [0.0, 7.553, 0.0], [0.063, 3.437, 39.389]], "species": ["Ba", "Ba", "N", "N", "N", "N", "N", "N", "C", "C", "C", "C", "C", "C", "C", "C", "C", "C", "C", "C", "C", "C", "C", "C", "C", "C", "C", "C", "C", "C", "C", "C", "C", "C", "C", "C", "C", "C", "C", "C", "C", "C", "C", "C", "C", "C", "C", "C", "C", "C", "C", "C", "C", "C", "C", "C", "C", "C", "C", "C", "C", "C", "C", "C", "C", "C", "C", "C", "C", "C", "C", "C", "C", "C", "C", "C", "C", "C", "C", "C", "C", "C", "C", "C", "C", "C", "C", "C", "C", "C", "C", "C", "C", "C", "C", "C", "C", "C", "C", "C", "C", "C", "C", "C", "C", "C", "C", "C", "C", "C", "C", "C", "C", "C", "C", "C", "C", "C", "C", "C", "C", "C", "C", "C", "C", "C", "C", "C", "C", "C", "C", "C", "C", "C", "C", "C", "C", "C", "C", "C", "N", "N", "N", "N", "N", "N", "Ba", "Ba", "Ba", "Ba", "Ba", "Ba", "Ba", "Ba"], "cartesian_positions_angstrom": [[1.258, 5.375, -11.88], [3.774, 2.18, -11.856], [0.002, 3.782, -9.858], [2.518, 3.782, -9.858], [5.038, 6.729, -9.67], [2.515, 6.729, -9.669], [-0.0, 0.822, -9.668], [2.519, 0.822, -9.669], [3.777, 3.788, -9.038], [1.26, 3.767, -9.037], [3.777, 6.413, -8.863], [1.26, 1.138, -8.862], [1.259, 6.414, -8.841], [3.777, 1.136, -8.843], [1.259, 2.495, -8.088], [3.776, 5.057, -8.085], [3.777, 2.501, -8.084], [1.258, 5.05, -8.08], [3.777, -0.003, -7.872], [1.259, 0.002, -7.871], [-0.001, 5.044, -7.17], [2.518, 2.508, -7.17], [0.0, 2.508, -7.17], [2.517, 5.044, -7.17], [-0.001, -0.002, -7.03], [2.518, 7.552, -7.03], [5.035, 3.776, -6.274], [2.517, 3.776, -6.275], [5.036, 6.275, -6.21], [2.519, 1.277, -6.211], [0.0, 1.277, -6.211], [2.516, 6.275, -6.21], [1.259, 3.776, -5.368], [3.776, 3.775, -5.368], [1.258, 6.278, -5.327], [3.776, 6.279, -5.328], [1.259, 1.275, -5.328], [3.777, 1.275, -5.329], [1.259, 2.525, -4.451], [3.777, 2.524, -4.451], [1.259, 5.028, -4.452], [3.777, 5.028, -4.453], [1.259, -0.0, -4.447], [3.777, 0.002, -4.447], [2.518, 0.0, -3.561], [2.518, 2.518, -3.561], [2.518, 5.036, -3.561], [0.0, 0.0, -3.561], [0.0, 2.518, -3.561], [0.0, 5.036, -3.561], [2.518, 1.259, -2.67], [2.518, 3.777, -2.67], [2.518, 6.294, -2.67], [0.0, 1.259, -2.67], [0.0, 3.777, -2.67], [5.036, 6.294, -2.67], [3.777, 6.294, -1.78], [3.777, 1.259, -1.78], [3.777, 3.777, -1.78], [1.259, 6.294, -1.78], [1.259, 1.259, -1.78], [1.259, 3.777, -1.78], [3.777, 7.553, -0.89], [3.777, 2.518, -0.89], [3.777, 5.036, -0.89], [1.259, 7.553, -0.89], [1.259, 2.518, -0.89], [1.259, 5.036, -0.89], [0.0, 5.036, 0.0], [0.0, 0.0, 0.0], [0.0, 2.518, 0.0], [2.518, 5.036, 0.0], [2.518, 0.0, 0.0], [2.518, 2.518, 0.0], [0.0, 6.294, 0.89], [0.0, 1.259, 0.89], [0.0, 3.777, 0.89], [2.518, 6.294, 0.89], [2.518, 1.259, 0.89], [2.518, 3.777, 0.89], [1.259, 3.777, 1.78], [1.259, 6.294, 1.78], [1.259, 1.259, 1.78], [3.777, 3.777, 1.78], [3.777, 6.294, 1.78], [3.777, 1.259, 1.78], [1.259, 5.036, 2.67], [1.259, 7.553, 2.67], [1.259, 2.518, 2.67], [3.777, 5.036, 2.67], [3.777, 7.553, 2.67], [3.777, 2.518, 2.67], [2.518, 2.518, 3.561], [2.518, 5.036, 3.561], [2.518, 0.0, 3.561], [5.036, 2.518, 3.561], [5.036, 5.036, 3.561], [5.036, 0.0, 3.561], [-0.0, 3.776, 4.449], [2.518, 3.776, 4.448], [2.518, 6.302, 4.453], [2.518, 1.25, 4.453], [0.0, 1.25, 4.454], [5.035, 6.302, 4.453], [1.259, 3.776, 5.334], [3.776, 3.778, 5.336], [1.259, 1.252, 5.344], [3.777, 1.252, 5.343], [3.776, 6.301, 5.344], [1.259, 6.302, 5.342], [1.259, 2.503, 6.219], [3.777, 2.503, 6.218], [1.259, 5.049, 6.217], [3.777, 5.05, 6.219], [3.776, 7.553, 6.259], [1.259, -0.002, 6.258], [2.518, 2.501, 7.101], [0.001, 2.501, 7.101], [0.001, 5.057, 7.1], [2.517, 5.057, 7.1], [0.0, 7.556, 7.165], [2.518, 0.004, 7.166], [0.001, 3.779, 7.92], [2.518, 3.779, 7.92], [0.0, 1.27, 8.062], [2.518, 1.27, 8.062], [0.0, 6.287, 8.059], [2.518, 6.287, 8.059], [1.26, 3.782, 8.762], [3.777, 3.776, 8.761], [1.259, 1.279, 8.974], [3.777, 6.284, 8.97], [1.259, 6.275, 8.975], [3.777, 1.285, 8.978], [1.26, 2.643, 9.734], [3.777, 4.919, 9.728], [1.26, 4.919, 9.751], [3.778, 2.641, 9.754], [1.262, 7.543, 9.927], [3.78, 0.012, 9.929], [2.518, 2.954, 10.564], [2.522, 4.597, 10.556], [-0.002, 4.597, 10.554], [0.003, 2.954, 10.563], [0.003, 0.0, 10.748], [2.521, 0.0, 10.748], [3.783, 5.941, 12.751], [1.263, 1.584, 12.761], [3.727, 1.088, 16.699], [1.223, 4.886, 16.587], [1.208, 0.985, 20.135], [3.747, 4.744, 20.114], [3.732, 1.01, 23.574], [1.284, 4.804, 23.652]]}}], "run_times": ["structure search with the learned potential PET-MAD, 2 runs (94 to 154 atoms): 744 to 1,003 s each on 16 vCPUs (AMD EPYC).", "r²SCAN relaxation in our DFT code, 2 runs (94 to 154 atoms): 78 to 227 s each on 16 vCPUs (AMD EPYC).", "r²SCAN single point in our DFT code, 2 runs (94 to 154 atoms): 194 to 295 s each on 16 vCPUs (AMD EPYC, Intel Xeon)."]}